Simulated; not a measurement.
{"formula": "Ho5Bi3", "space_group": "Pnma", "property": "magnetic ground state among collinear orders", "method": {"name": "r²SCAN+rVV10", "program": "our DFT code", "known_error": "On metals with no moment on V to Ni or in an f shell in our tests, it told rightly whether a magnet has a net moment or is an antiferromagnet in 4 of 7, gave moments to 7 of 18 that have no magnetic order, and made weak magnets' moments several times too large. Its competing phases and elements may have used any of our builds. Put on one zero, their energies agreed within 0.13 meV per atom in nine of ten, but about one magnetic run in fifty ended in another state."}, "notes": ["The moments are spins alone, and a site's is that within a sphere whose radius is about 0.4 of its atom's shortest bond.", "A label such as Ho2 counts that element's sites, in the structure's order.", "The values with spin–orbit coupling rest on a further run, with no atom moved and the spins started along c. All the others leave it out. That run, and the one without it on the same k-points, are VASP's in r²SCAN, since our DFT code can't add it with our PAW files that hold 4f electrons in the core. VASP's hold them there too.", "The polarisation is averaged over about 0.1 eV.", "Ho is calculated as trivalent, with its 4f electrons held in the core, so their moment and levels are left out. Its PAW file is pslibrary's, regenerated with an added f projector that was set by agreement with VASP.", "The ground state's values with spin–orbit coupling are our DFT code's without it, plus the changes that VASP finds in r²SCAN, since our DFT code can't add it with our PAW files that hold 4f electrons in the core."], "caution": "Some of these results are doubtful; see the notes after them.", "values": {"magnetic_order_without_4f_moments": "ferromagnetic", "kind_of_order_is_decided_in_this_method": false, "net_moment_without_4f_moments_μB_per_formula_unit": 0.19, "magnetisation_without_4f_moments_T": 0.01, "site_moments_without_4f_moments_μB": {"Ho2": 0.04}, "spin_polarisation_at_fermi_level_percent_without_4f_moments": 7, "with_spin_orbit": {"net_spin_moment_without_4f_moments_μB_per_formula_unit": 0.3}, "without_it_on_the_same_k_points": {"net_spin_moment_without_4f_moments_μB_per_formula_unit": 0.27}, "list_of_orders": [{"order": "parallel spins", "energy_meV_per_magnetic_atom": 0}, {"order": "no moments", "energy_meV_per_magnetic_atom": 0.7}]}, "structure": {"cell": {"a": 11.883, "b": 9.349, "c": 8.166}, "sites": [["Ho", "4c", 0.0046, 0.25, 0.0203], ["Ho", "4c", 0.2267, 0.25, 0.329], ["Ho", "4c", 0.2906, 0.25, 0.8397], ["Ho", "8d", 0.0648, 0.0626, 0.6891], ["Bi", "4c", 0.4718, 0.25, 0.1009], ["Bi", "8d", 0.1749, 0.5074, 0.0629]], "relaxed_in": "r²SCAN+rVV10", "starting_structure": "a calculated one from the Materials Project"}, "ground_state": {"method": "r²SCAN+rVV10", "program": "our DFT code", "energy_above_hull_meV_per_atom": 0}, "notes_on_the_results": {"notes": ["By their coarse meshes of k-points, the list's energies can be several meV off.", "Its only moments lie outside the 4f shells of Ho. The real crystal's order would be set by the 4f moments, which are left out.", "The magnetic order is undecided, since the lowest states are too close to rank with confidence. The values are for one of them. DFT often gives a metal weak moments, outside its 4f shells, that the real one lacks, so this one's may not be real. In the real crystal, ordered 4f spins can induce such weak moments, and set their order.", "No state is clearly lower than this one, of those found from ten collinear starts. The list's distances and energies, per magnetic atom, are from rougher runs with fewer k-points, on the structure relaxed from parallel spins. With the full k-points, and relaxed only where that promised a gain, the best other state lies 0.1 meV per magnetic atom higher. One rougher run, whose opposed spins are slight within the atomic spheres, ended level with parallel spins, and isn't counted among the other states. The atoms that count as magnetic here are 2/5 of the Ho.", "Its states at the Fermi level have no value with spin–orbit coupling, since the ground state and the further runs with it and without it don't all have the same net moment, which may or may not be the coupling's doing."]}}